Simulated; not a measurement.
{"formula": "Nb3Fe8Sn", "space_group": "P3m1", "property": "plasma frequency and Fermi velocity", "method": {"name": "r²SCAN", "program": "The DFT code and BoltzTraP2 26.3.1", "known_error": "In our tests on 28 metals, its plasma frequencies missed the measured ones by 13% in the median and were mostly too high, most of all in the magnets Fe and FeSn, at 1.7 and 2.6 times the measured."}, "notes": ["BoltzTraP2 interpolated the bands from 348 irreducible k-points. The sums over the Fermi surface are at 300 K, without spin–orbit coupling. The plasma frequency is Drude's, unscreened. All electrons are taken to have one mean free path λ, which isn't calculated. Correlations that make electrons heavier are left out.", "These are the figures of the magnetic order that is given, and can change much with that order.", "The remaining notes are on the crystal's structure and ground state.", "r²SCAN puts the magnetic metals Cr, Fe and Co too low in energy beside many of their compounds, so one that has been made can seem unstable, most of all where that element is among its competing phases.", "r²SCAN can give a metal moments that are too large, or that the real one lacks, and can choose the wrong order."], "caution": "The crystal's structure or ground state is in some doubt; see the notes after the results.", "values": {"plasma_frequency_eV": 2.11, "rms_fermi_velocity_1e5_m_per_s": 1.67, "resistivity_times_mean_free_path_1e-16_ohm_m2": 19.9, "lowest_plasma_frequency_eV": 2.1, "highest_plasma_frequency_eV": 2.13, "resistivity_times_mean_free_path_along_best_axis_1e-16_ohm_m2": 19.9, "resistivity_times_mean_free_path_along_worst_axis_1e-16_ohm_m2": 20.0, "spin_polarisation_of_current_percent": -10}, "structure": {"cell": {"a": 4.905, "c": 7.969}, "sites": [["Nb", "1a", 0, 0, 0], ["Nb", "1a", 0, 0, 0.3786], ["Nb", "1b", "1/3", "2/3", 0.4925], ["Fe", "1c", "2/3", "1/3", 0.4358], ["Fe", "1c", "2/3", "1/3", 0.9361], ["Fe", "3d", 0.4978, 0.5022, 0.1891], ["Fe", "3d", 0.8348, 0.1652, 0.6827], ["Sn", "1b", "1/3", "2/3", 0.8737]], "relaxed_in": "r²SCAN", "starting_structure": "a calculated one, made by putting other elements into a structure from the Materials Project or the Crystallography Open Database and relaxing it with the learned potential PET-OMat"}, "ground_state": {"method": "r²SCAN", "program": "dft", "energy_above_hull_meV_per_atom": 53, "magnetic_order": "ferrimagnetic", "kind_of_order_is_decided_in_this_method": false}, "notes_on_the_results": {"notes": ["The plasma frequency is 2.10 eV in the ab plane and 2.13 along c, with a root mean square of 2.11.", "The resistivity times λ is 19.9 × 10⁻¹⁶ Ω m² in the ab plane and 20.0 along c, with a harmonic mean of 19.9.", "The mean plasma frequency is 1.42 eV for the majority spin and 1.57 eV for the minority spin, which add in squares. In these sums the two spins have 0.55 and 0.30 states per eV and atom, with root-mean-square velocities of 1.39 and 2.08 × 10⁵ m/s. With one relaxation time, the current's spin polarisation is 10%, in favour of the minority spin.", "The remaining notes are on the crystal's structure and ground state.", "The magnetic order is undecided, since the lowest states are too close to rank with confidence."]}, "run_times": {"this_property": ["r²SCAN single point with band energies, 5 runs (12 atoms, 800 k-points, spin-polarised): from 33 s (bands at 54 k-points) to 77 s (bands at 320 k-points) on 16 vCPUs (AMD EPYC), summing to 4.7 min.", "BoltzTraP2, band interpolation and Boltzmann transport, 3 runs (12 atoms, 15 bands): from 6 s (54 irreducible k-points) to 7 s (348 irreducible k-points) on 4 vCPUs (AMD EPYC), summing to 19 s.", "Together these used 76 vCPU-minutes."]}}